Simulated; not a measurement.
{"formula": "SrAl2O4", "space_group": "P2_1", "property": "an insulator's quasiparticle gap, as photoemission measures it", "method": {"name": "a repeat of G₀W₀, starting from the crystal as relaxed in r²SCAN", "program": "VASP 6.6.1", "settings": {"start": "r²SCAN"}, "as_run": ["G₀W₀ was repeated only on a coarser k-mesh and with the smaller bases, with no estimate of the repeat's own error. The corrections for finer meshes and for the largest basis are our DFT code's in both results, and are unchecked."], "by_quantity": ["band gap, least direct gap: G₀W₀ from r²SCAN"], "the_first_calculation_in_general": "One step of many-body perturbation theory corrects a starting functional's band edges for screened exchange and correlation. Excitons, phonons and spin–orbit coupling, which usually lower absorption edges, are left out. Started from r²SCAN it averaged 0.1 eV above 24 simple solids' measured gaps, and started from HSE06 0.3, scattering by 0.2. From r²SCAN, shallow filled d levels left gaps too narrow, by 1.4 eV in CuCl and 0.5 in ZnO, probably partly because our basis is incomplete. Our DFT code calculates the quasiparticle levels. Our own scripts extrapolate them in plane waves and k-points, interpolate the corrections onto the crystal's denser bands, and for heavy atoms may estimate spin–orbit coupling from its effect in r²SCAN."}, "notes": ["VASP repeated G₀W₀ from r²SCAN on the ground state's structure, with its own PAW files, on 2 k-points. VASP also repeated the runs that extrapolate the basis, up to a cutoff of 165 eV in the screening, on a coarse mesh. The corrections for finer meshes and higher cutoffs are our DFT code's."], "caution": "Some of these results are doubtful; see the notes after them.", "values": {"band_gap_by_G₀W₀_from_r²SCAN_in_eV": 7.36, "least_direct_gap_by_G₀W₀_from_r²SCAN_in_eV": 7.44, "excess_of_the_least_direct_gap_over_the_band_gap_by_G₀W₀_from_r²SCAN_in_eV": 0.08}, "structure": {"cell": {"a": 5.164, "b": 8.808, "c": 8.445, "beta": 93.5}, "sites": [["Sr", "2a", 0.199, 0, 0.0303], ["Sr", "2a", 0.2516, 0.9929, 0.4898], ["Al", "2a", 0.2, 0.323, 0.32], ["Al", "2a", 0.2222, 0.3247, 0.7082], ["Al", "2a", 0.2713, 0.6547, 0.2], ["Al", "2a", 0.2883, 0.662, 0.8099], ["O", "2a", 0.0623, 0.1985, 0.8287], ["O", "2a", 0.0979, 0.8276, 0.7941], ["O", "2a", 0.1016, 0.5093, 0.7322], ["O", "2a", 0.1181, 0.275, 0.5131], ["O", "2a", 0.3439, 0.5027, 0.3282], ["O", "2a", 0.3541, 0.6064, 0.0082], ["O", "2a", 0.4083, 0.1769, 0.2687], ["O", "2a", 0.4369, 0.8218, 0.2639]], "relaxed_in": "r²SCAN", "starting_structure": "a measured one from the Crystallography Open Database"}, "notes_on_the_results": {"notes": ["Band gap by G₀W₀: 7.36 eV with VASP's runs in place of those of our DFT code, against 7.33 from our DFT code alone. The least direct gap is 7.44 eV, against 7.41.", "G₀W₀ was repeated only on a coarser k-mesh and with the smaller bases, with no estimate of the repeat's own error. The corrections for finer meshes and for the largest basis are our DFT code's in both results, and are unchecked."]}, "run_times": {"this_calculation": ["VASP, G₀W₀@r²SCAN quasiparticle energies with their ground state, 2 runs (28 atoms, 2 k-points): 12 min (944 bands, 100 eV screening cutoff) and 12 min (1,024 bands, 105 eV screening cutoff) on 16 vCPUs (AMD EPYC).", "VASP, G₀W₀@r²SCAN quasiparticle energies with their ground state (28 atoms, 2 k-points, 1,920 bands, 165 eV screening cutoff): 47 min on 60 vCPUs (AMD EPYC).", "Together these used 53 vCPU-hours."]}}